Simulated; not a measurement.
{"formula": "Ba2MnRuO6", "space_group": "C2/m", "property": "effective masses", "method": {"name": "r²SCAN+U without spin–orbit coupling or phonons, as the bare bands' conductivity masses, averaged over each edge's carriers at 300 K", "program": "The DFT code and BoltzTraP2 26.3.1", "known_error": "We have no test on magnets, whose masses depend strongly on the functional and the U."}, "notes": ["A carrier's mass is the harmonic mean over directions.", "The distance to the next band is the least at one k-point, among the states within 0.1 eV of the edge.", "A density-of-states mass is that of one band with both spins which would hold as many carriers.", "The moments are held in their order, which a real crystal may have lost at 300 K. Another order, even of nearly the same energy, can halve or double a heavy mass.", "Values are capped at 50 mₑ. A heavier mass is only rough, and the interpolation's noise can make it far too light.", "These masses can depend strongly on the U, and with the same U two codes differed by a quarter in one of our tests. Real carriers in such a crystal may hop as small polarons, which are left out.", "Coordinates of k are in the reciprocal axes of the conventional cell.", "The remaining notes are on the crystal's structure and ground state.", "r²SCAN+U can choose the wrong magnetic order, or give one to a crystal that really has none."], "caution": "Some of these results are doubtful; see the notes after them.", "structure": {"cell": {"a": 9.968, "b": 5.705, "c": 14.083, "beta": 92.29}, "sites": [["Ba", "4i", -0.0023, 0, 0.2495], ["Ba", "4i", 0.3301, 0, 0.0909], ["Ba", "4i", 0.3328, 0, 0.4069], ["Mn", "2a", 0, 0, 0], ["Mn", "4i", 0.336, 0, 0.6524], ["Ru", "2c", 0, 0, 0.5], ["Ru", "4i", 0.3353, 0, 0.8423], ["O", "4i", 0.1682, 0, 0.5802], ["O", "4i", 0.1844, 0, 0.9208], ["O", "4i", 0.4805, 0, 0.744], ["O", "8j", 0.0737, 0.2452, 0.0831], ["O", "8j", 0.0785, 0.2411, 0.4209], ["O", "8j", 0.2428, 0.2716, 0.2452]], "relaxed_in": "r²SCAN+U (U = 1.7 eV on Mn)", "starting_structure": "a calculated one from the Materials Project"}, "values": {"electron_mass_mₑ": 2.9, "electron_masses_by_direction_mₑ": {"along b": 1.8, "at 9° from the normal to the bc plane": 2.8, "at 9° from c": 7.3}, "electron_density_of_states_mass_mₑ": 1.7, "effective_density_of_conduction_states_at_300_K_per_cm3": 5.4e+19, "conduction_bottom_at": "zone-boundary point k = (0, 0, 0.5)", "distance_to_the_next_conduction_band_of_its_spin_eV": 0.03, "distance_to_the_conduction_bottom_of_the_other_spin_eV": 1.57, "hole_mass_mₑ": 1.1, "hole_masses_by_direction_mₑ": {"along b": 0.5, "at 18° from c": 1.4, "at 18° from the normal to the bc plane": "over 50"}, "hole_density_of_states_mass_mₑ": 2.0, "effective_density_of_valence_states_at_300_K_per_cm3": 7.2e+19, "valence_top_at": "zone-boundary point k = (1, 0, −0.5)", "distance_to_the_next_valence_band_of_its_spin_eV": 0.61, "distance_to_the_valence_top_of_the_other_spin_eV": 0.6}, "ground_state": {"method": "r²SCAN+U", "program": "dft", "energy_above_hull_meV_per_atom": 0, "magnetic_order": "ferrimagnetic"}, "notes_on_the_results": {"notes": ["Holes, whose edge lies at the zone-boundary point k = (1, 0, −0.5): 0.50 mₑ along b, 1.45 at 18° from c and 140 at 18° from the normal to the bc plane, with a harmonic mean of 1.11. Their density-of-states mass, that of one band with both spins which would hold as many carriers as all their valleys do, is 2.02 mₑ. At the edge's own wavevector, the next band of its spin lies 0.77 eV lower. Among the states within 0.1 eV of the edge, that vertical distance falls to about 0.61 eV. The other spin's edge lies about 0.60 eV lower.", "HSE06 puts the conduction bottom at zone-boundary point k = (1, 0, 0), so the electrons' masses may differ from these.", "The gap of these bands, 0.34 eV, is well under HSE06's, 1.43, but HSE06 can overstate the gaps of such compounds, so either may be the nearer.", "The real crystal may be a metal, without these band edges.", "The remaining notes are on the crystal's structure and ground state.", "Started from a learned potential's guess instead, DFT relaxes the crystal into another form, with space group Cm and 13.45 Å³ per atom, which is 5 meV per atom lower, and which the energy above the hull doesn't count.", "The crystal has moments on Ru, which has no U, and in our tests on such compounds the gap in r²SCAN+U was typically a third of HSE06's.", "The ground state leaves out spin–orbit coupling, which is strong on Ru, and can change or remove the moments, and with them the order and any gap."]}, "run_times": {"this_property": ["r²SCAN+U single point with band energies, 6 runs (30 atoms, 120 k-points, spin-polarised): from 53 s (bands at 39 k-points) to 3.0 min (bands at 320 k-points) on 16 vCPUs (AMD EPYC), summing to 13 min.", "BoltzTraP2, band interpolation and Boltzmann transport (30 atoms, 9 bands, 771 irreducible k-points): 25 s on 4 vCPUs (AMD EPYC).", "Together these used 3.4 vCPU-hours."]}}